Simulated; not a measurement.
{"property": "capture of carriers at a defect's level", "host": "wurtzite AlN", "formula": "AlN", "space_group": "P6_3mc", "defect": "Ga on a site of Al next to Li on a site of Al", "symbol": "Ga_Al–Li_Al", "level": "(-1/-2)", "series": ["Capture at the levels of Ga_Al–Li_Al in wurtzite AlN", "Capture at the (-1/-2) level of Ga_Al in wurtzite AlN, alone and with a neighbouring defect", "Capture at the (-1/-2) level of Li_Al in wurtzite AlN, alone and with a neighbouring defect"], "method": "Every value is calculated by DFT, and not measured, in our plane-wave PAW DFT code. Each is under its method's name: the screened hybrid HSE06; DD-r²SCAN, which is r²SCAN with a share of 1/ε∞ = 0.236 of unscreened exact exchange; the middle-range hybrid HISS; or plain r²SCAN, whose gap is too narrow. The cell has 160 sites, on r²SCAN's lattice, with one mean-value k-point and smooth cutoffs centred on 480 eV (HSE06 and HISS) and 510 eV (DD-r²SCAN and r²SCAN). Each charge's start came from a search of many sites, shapes and spins in r²SCAN and HSE06, on an earlier build. HSE06 relaxed those starts. To find two states that a downhill path joins, one charge's structure is then given the other charge and relaxed. Each method relaxed both states at those spins, and followed each along the line through the minima, with closed shells kept unpolarised. Lower electronic states were searched for at both minima's structures, and not at the other points. The points take a looser SCF tolerance than the default, which moved a test's energy by under 0.2 meV. Where the carrier leaves its orbital on the defect, the difference of the two curves is extended as a straight line. Levels have Kumagai and Oba's correction (Phys. Rev. B 89, 195205), and count from that method's own band edges. The ions beyond the cell are added, as a second vibration that a point charge displaces, to the relaxation energies, Huang–Rhys factors, light, barriers and cross-sections. Cross-sections follow Alkauskas, Yan and Van de Walle (Phys. Rev. B 90, 075202), on each method's anharmonic curves. All take HSE06's electron–phonon coupling with the bands within 26 meV of the edge, uncorrected for the cell's charge, and a point charge's Sommerfeld factor at HSE06's harmonic mean mass. That analysis is by our own code. There is no spin–orbit coupling, dispersion term, vibrational entropy or narrowing of the gap by vibrations.", "lab_check": {"result": "This kind missed most of the marks that were set before it was compared with measurements. Only its levels passed. The figures are HSE06's, mostly for Si, Ge and GaN, and no gate oxide or silicon nitride was checked.", "levels": "Passed in HSE06 and DD-r²SCAN, and missed in the other two. 55 of 57 were found, and missed by 0.13 eV on average (10% of the gap), and by up to 0.67. DD-r²SCAN's missed by 0.13, HISS's by 0.18 and r²SCAN's by 0.28. Differences within a host missed by 0.14 eV, which is 90% of their mean size, though those over 0.2 eV had the right sign in 93% of pairs. The only three in oxides (Ga₂O₃ and ZnO) were all about 0.4 eV too shallow (34 to 71% of their depth). HSE06's gaps of GaN and AlN are 8% too narrow, and the other hybrids' 5 to 16% too wide. Oxides' gaps may be further off.", "relaxation_energies": "Missed. 20 were too large by 0.17 eV on average (53% of the measured mean), as an offset and not a factor, and the other hybrids' were larger still. In GaN about 0.07 eV of that comes from how the measured ones are defined. Changes within a host were good to 28%, and those over 0.1 eV had the right sign in 96% of pairs. Ten phonon energies were 37% too low, largely as they leave out the ions beyond the cell.", "light": "Missed. All 16 energies were too low, by 0.45 eV on average (17%; DD-r²SCAN's missed by 12% and HISS's by 11%) and by up to 1.3 in ZnO, though changes over 0.2 eV within a host all had the right sign. Ten widths in GaN were within 11% on average, but their order was unreliable.", "cross_sections": "Missed badly. 30 of 44 got a value. The 16 that release under three times their relaxation energy were off by a median factor of 10, and by up to 10⁵. The other 14 were off by a median factor of about 6,000, and by up to 10¹⁰ or more, nearly all too low, as were all 7 at attractive centres.", "barriers": "Missed. The cross-sections' own had a value for only 11, which missed by 0.02 eV on average, or as much as their size. Of the 16 classical barriers on the curves, 8 were under 0.1 eV, and the rest were 0.12 to 2.3 eV. So a high barrier or a small cross-section here doesn't show that the real capture is slow."}, "known_error": "A random sample, of 69 levels of 25 defects, was repeated in HSE06 in a cell about twice as large, at one k-point. In gaps over 2 eV the levels moved by 0.3% of the gap on average, the relaxation energies by 1.5% of their mean and the barriers by 5% of theirs. In narrower gaps those were 1.3%, 7% and 27%, the last mostly in a few cases. Cross-sections typically moved under twofold, but at worst by over 10⁵ (in Ge). By the later, fuller set of those repeats, about one in nine distances between the minima, and one in seven Huang–Rhys factors, moved by 10% or more. Searching 26 crossings in all coordinates changed their barriers by about 20% of their mean, and lowered 5 by over 0.1 eV. In a small cell, VASP's HSE06 repeated 172 sums of the two relaxation energies to 0.3% of their mean in the wider gaps, and to 0.5% in the narrower. In one more it ended in another electronic state, and was 55% higher. A barrier that rests on an extended curve is rough. Searching 61 defects again, with three times the random moves, found a lower state at 7 of their 183 stable charges (4%).", "definitions": "Q is the mass-weighted distance along the straight line from the higher charge's minimum (x = 0) to the lower's (x = 1). A charge's relaxation energy is its energy at the other's structure above its own minimum. Its phonon energy is from the cell's curvature along Q about that minimum, and its Huang–Rhys factor counts the phonons in its relaxation. A barrier on the curves is the least classical energy at which the two states meet, with the carrier at its band's edge. Tunnelling or a crossing off the line can make a real activation energy far lower, and a repulsive centre's field adds to it. Marcus's is (released − λ)²/4λ, for the mean relaxation energy λ, where the two are within twofold. A capture is inverted if it releases more than the final charge's relaxation energy. Light's energies are vertical ones, between the level and that band's edge. They're given where they lie in the gap and both charges keep the carrier on the defect, and don't show that it glows. A width is at half height, for a Gaussian. It takes one vibration along the line for all those in the cell, and so is narrower than they would give wherever soft and stiff ones both take part. A cross-section is for direct capture by many phonons alone, into one final structure, and is the coefficient over √(3kT/m), with the density-of-states mass. It leaves out capture through excited or hydrogen-like states, other vibrations, Auger capture and light, so a real one can be far larger. The carrier is taken to be in its band, though many oxides trap holes by themselves. A host's atom between the sites, with an empty site beside it, has sometimes just swung aside by about 1 Å, with its bonds whole. A small v is a vacancy.", "notes_with_values_in_HSE06_unless_they_name_another_method": ["Some of these results are doubtful; see the notes after them."], "band_gap_eV": {"HSE06": 5.59, "DD-r²SCAN": 6.65, "HISS": 6.62, "r²SCAN": 4.91}, "level_above_valence_band_eV": {"HSE06": 1.84, "DD-r²SCAN": 2.39, "HISS": 2.31, "r²SCAN": 1.39}, "distance_between_the_minima_u½Å": {"HSE06": 1.26, "DD-r²SCAN": 1.32, "HISS": 1.36, "r²SCAN": 1.08}, "longest_move_of_an_atom_Å": {"HSE06": 0.24, "DD-r²SCAN": 0.25, "HISS": 0.26, "r²SCAN": 0.21}, "part_of_each_relaxation_energy_from_ions_beyond_the_cell_eV": 0.2, "states": [{"charge": -1, "net_spin_μB": 1, "structure_in_HSE06": "One Li lies on a 4-fold site of Al, with 4 N at 1.95 to 2.36 Å. One Ga lies on a 4-fold site of Al, with 4 N at 1.92 to 1.97 Å. Those two atoms are 3.28 Å apart.", "relaxation_energy_eV": {"HSE06": 0.71, "DD-r²SCAN": 0.83, "HISS": 0.91, "r²SCAN": 0.5}, "phonon_energy_meV": {"HSE06": 53, "DD-r²SCAN": 55, "HISS": 56, "r²SCAN": 51}, "Huang_Rhys_factor": {"HSE06": 11.0, "DD-r²SCAN": 13.0, "HISS": 14.0, "r²SCAN": 7.7}}, {"charge": -2, "net_spin_μB": 0, "structure_in_HSE06": "One Li lies on a 4-fold site of Al, with 4 N at 2.02 to 2.04 Å. One Ga lies on a 4-fold site of Al, with 4 N at 1.87 to 1.99 Å. Those two atoms are 3.04 Å apart.", "relaxation_energy_eV": {"HSE06": 0.86, "DD-r²SCAN": 0.94, "HISS": 0.99, "r²SCAN": 0.71}, "phonon_energy_meV": {"HSE06": 62, "DD-r²SCAN": 63, "HISS": 63, "r²SCAN": 63}, "Huang_Rhys_factor": {"HSE06": 12.0, "DD-r²SCAN": 14.0, "HISS": 14.0, "r²SCAN": 9.9}}], "electron_capture": {"reaction": "Ga_Al–Li_Al(-1) + e⁻ → Ga_Al–Li_Al(-2)", "centre": "repulsive", "energy_released_eV": {"HSE06": 3.75, "DD-r²SCAN": 4.26, "HISS": 4.3, "r²SCAN": 3.52}, "barrier_on_the_curves_eV": {"DD-r²SCAN": "over 2.5", "HISS": "over 2.5"}, "Marcus's_barrier_eV": {"HSE06": "over 2.5", "DD-r²SCAN": "over 2.5", "HISS": "over 2.5", "r²SCAN": "over 2.5"}, "emitted_light_eV": {"HSE06": 2.89, "DD-r²SCAN": 3.32, "HISS": 3.31, "r²SCAN": 2.81}, "its_width_at_0_K_eV": {"HSE06": 0.59, "DD-r²SCAN": 0.61, "HISS": 0.62, "r²SCAN": 0.56}, "absorbed_light_that_frees_the_carrier_eV": {"HSE06": 4.46, "DD-r²SCAN": 5.09, "HISS": 5.21, "r²SCAN": 4.02}, "doubts_on_the_cross_section": "In HSE06 the capture releases over three times its relaxation energy, where one vibration gives far too little, and other routes usually take over.", "direct_multiphonon_cross_section_at_300_K_cm²": {"HSE06": "under 1e-24", "DD-r²SCAN": "under 1e-24", "HISS": "under 1e-24", "r²SCAN": "under 1e-24"}, "in_HSE06": {"coupling_eV_per_u½Å": 0.0056, "coupling_taken_at": "Ga_Al–Li_Al(-2)", "Sommerfeld_factor_at_300_K": 0.0077}}, "hole_capture": {"reaction": "Ga_Al–Li_Al(-2) + h⁺ → Ga_Al–Li_Al(-1)", "centre": "attractive", "energy_released_eV": {"HSE06": 1.84, "DD-r²SCAN": 2.39, "HISS": 2.31, "r²SCAN": 1.39}, "barrier_rests_on_an_extended_curve_in": "HSE06, DD-r²SCAN, HISS and r²SCAN", "barrier_on_the_curves_eV": {"r²SCAN": "0.4 to 0.7, by where the extension begins"}, "Marcus's_barrier_eV": {"HSE06": 0.35, "DD-r²SCAN": 0.64, "HISS": 0.49, "r²SCAN": 0.25}, "emitted_light_eV": {"HSE06": 1.13, "DD-r²SCAN": 1.56, "HISS": 1.4, "r²SCAN": 0.89}, "its_width_at_0_K_eV": {"HSE06": 0.47, "DD-r²SCAN": 0.53, "HISS": 0.57, "r²SCAN": 0.4}, "absorbed_light_that_frees_the_carrier_eV": {"HSE06": 2.7, "DD-r²SCAN": 3.33, "HISS": 3.31, "r²SCAN": 2.09}, "doubts_on_the_cross_section": "An attractive centre often captures much faster through its hydrogen-like states.", "direct_multiphonon_cross_section_at_300_K_cm²": {"HSE06": 5.3e-16, "DD-r²SCAN": 8.7e-18, "HISS": 1.8e-16}, "its_range_among_the_hybrids_in_decades": 1.8, "in_HSE06": {"coupling_eV_per_u½Å": 0.15, "coupling_taken_at": "Ga_Al–Li_Al(-1)", "Sommerfeld_factor_at_300_K": 32.0, "coefficient_at_300_K_cm³_per_s": 4.9e-09, "cross_section_cm²": {"150 K": 7.2e-16, "450 K": 7e-16}, "its_activation_energy_near_300_K_eV": 0.0}}, "agreement_between_methods": {"the_level_lies": {"in the gap's lower half": "HSE06, DD-r²SCAN, HISS and r²SCAN"}, "the_lower_barrier_on_the_curves_is": {"the hole's": "HSE06, DD-r²SCAN and HISS"}, "the_electron's_capture_is": {"inverted": "HSE06, DD-r²SCAN, HISS and r²SCAN"}, "the_hole's_capture_is": {"inverted": "HSE06, DD-r²SCAN, HISS and r²SCAN"}, "range_of_λ_among_the_hybrids_as_percent_of_its_mean": 19}, "atoms_in_HSE06": {"orbital_that_takes_the_carrier": "By Löwdin's projections at x = 0.5 and one k-point, which can make like atoms differ, it has 62% on N3 (mostly p) and 5% on N7 (mostly p), and 3% on the half of the atoms that is furthest from the defect.", "bonds_and_near_distances_that_change_most_Å_from_-1_to_-2": ["N3–Li1 2.361 → 2.044", "N4–Li1 1.951 → 2.030", "N5–Li1 1.952 → 2.022", "N6–Li1 1.956 → 2.026", "N3–Al2 1.879 → 1.812", "Al1–N3 1.878 → 1.812"], "columns": "atom | place at x = 0, in Å from the defect's middle | move to x = 1, in Å | moments at x = 0 and 1, in μB | Bader charges likewise", "nearest_atoms": ["Li1 | 0.80 0.46 -1.35 | 0.01 0.01 0.24 | 0.01 0.00 | 0.87 0.87", "Ga1 | -0.80 -0.46 1.35 | 0.07 0.04 -0.01 | 0.02 0.00 | 1.69 1.68", "N1 | -2.35 0.49 0.77 | 0.00 0.00 0.01 | 0.00 0.00 | -2.28 -2.30", "N3 | 0.84 0.49 1.00 | 0.00 0.00 -0.08 | 0.66 0.00 | -1.66 -2.21", "N4 | -0.86 -0.50 -1.73 | -0.01 0.00 -0.01 | 0.02 0.00 | -2.43 -2.44", "N5 | 2.46 -0.49 -1.72 | 0.01 -0.01 -0.02 | 0.03 0.00 | -2.42 -2.44", "N6 | 0.80 2.38 -1.72 | 0.00 0.01 -0.02 | 0.03 0.00 | -2.42 -2.44", "N7 | -0.76 -0.44 3.32 | -0.02 -0.01 0.02 | 0.04 0.00 | -2.28 -2.32", "Al1 | 2.42 -0.47 1.36 | -0.07 0.04 0.00 | 0.02 0.00 | 2.48 2.48", "Al2 | 0.81 2.33 1.36 | 0.00 -0.08 0.00 | 0.02 0.00 | 2.48 2.48"]}, "curves_in_HSE06": {"columns": "x | Q in u½Å | the cell's energy in eV above its own minimum, of Ga_Al–Li_Al(-1) | of Ga_Al–Li_Al(-2). Brackets mark a point that the curve leaves out, as one charge's electrons are changing their state there or before it, and a dash one that wasn't obtained.", "points": ["-1.64 | -2.07 | 1.395 | 4.064", "-1.06 | -1.34 | 0.596 | 2.592", "-0.51 | -0.65 | 0.140 | 1.453", "0.00 | 0.00 | 0.000 | 0.663", "0.25 | 0.32 | 0.033 | 0.381", "0.50 | 0.63 | 0.133 | 0.174", "0.75 | 0.95 | 0.296 | 0.045", "1.00 | 1.26 | 0.511 | 0.000", "1.45 | 1.82 | (0.789) | 0.155", "1.87 | 2.36 | – | 0.626", "2.27 | 2.86 | – | 1.436", "2.65 | 3.35 | – | 2.651"]}, "host_crystal": {"primitive_cell_Å": ["3.1071 0.0000 0.0000", "-1.5536 2.6908 0.0000", "0.0000 0.0000 4.9789"], "supercell_matrix": [[-4, 0, 0], [1, -2, 2], [2, 5, 0]], "nearest_image_Å": 12.4, "means_over_directions_in_r²SCAN": {"optical_permittivity": 4.24, "static_permittivity": 8.23, "mean_longitudinal_optical_phonon_meV": 113}, "masses_of_one_band_and_valley_in_HSE06": {"electron": {"density_of_states": 0.3, "harmonic_mean": 0.3}, "hole": {"density_of_states": 1.6, "harmonic_mean": 0.64}}}, "notes_on_the_results": {"notes_with_values_in_HSE06_unless_they_name_another_method": ["This Ga_Al–Li_Al(-2) lies 0.03 eV above the lowest that was found at that charge. The level between the two charges' lowest states is at 1.81 eV from the valence band's edge."]}, "run_times": ["HSE06 relaxation and search for lower electronic states in our DFT code, 3 runs (160 atoms): 17 to 25 s each on one H100.", "HSE06 in our DFT code: both charges' relaxations, the points of both curves, and the searches for lower electronic states (160 atoms): 114 s on one H100.", "HSE06 relaxation of the perfect supercell, and band edges in the primitive cell, in our DFT code (160 atoms): 16 s on one H200.", "HSE06 electron–phonon couplings with the band edges in our DFT code (160 atoms): 87 s on one H100.", "DD-r²SCAN in our DFT code: both charges' relaxations, the points of both curves, and the searches for lower electronic states (160 atoms): 157 s on one H100.", "DD-r²SCAN relaxation of the perfect supercell, and band edges in the primitive cell, in our DFT code (160 atoms): 17 s on one H200.", "HISS in our DFT code: both charges' relaxations, the points of both curves, and the searches for lower electronic states (160 atoms): 173 s on one H100.", "HISS relaxation of the perfect supercell, and band edges in the primitive cell, in our DFT code (160 atoms): 34 s on one H200.", "r²SCAN in our DFT code: both charges' relaxations, the points of both curves, and the searches for lower electronic states (160 atoms): 542 s on 32 vCPUs (AMD EPYC 9755).", "r²SCAN relaxation of the perfect supercell, and band edges in the primitive cell, in our DFT code (160 atoms): 12 s on one H200."]}